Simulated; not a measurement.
{"formula": "Y6Se2S3", "space_group": "R-3m", "property": "magnetic ground state among collinear orders", "method": {"name": "r²SCAN", "program": "dft", "known_error": "On metals with no moment on V to Ni or in an f shell in our tests, it told rightly whether a magnet has a net moment or is an antiferromagnet in 4 of 7, gave moments to 7 of 18 that have no magnetic order, and made weak magnets' moments several times too large. Its competing phases and elements may have used one too. Put on one zero, their energies agreed within 0.13 meV per atom in nine of ten, but about one magnetic run in fifty ended in another state."}, "notes": ["The moments are spins alone, and a site's is that within a sphere whose radius is about 0.4 of its atom's shortest bond.", "A label such as Y2 counts that element's sites, in the structure's order.", "r²SCAN can give a metal moments that are too large, or that the real one lacks, and can choose the wrong order."], "caution": "Some of these results are doubtful; see the notes after them.", "values": {"magnetic_order": "ferromagnetic", "kind_of_order_is_decided_in_this_method": false, "net_moment_μB_per_formula_unit": 1.05, "magnetisation_T": 0.047, "site_moments_μB": {"Y2": 0.19}, "spin_polarisation_at_fermi_level_percent": -17, "list_of_orders": [{"order": "parallel spins", "energy_meV_per_magnetic_atom": 0}, {"order": "spins opposed in all of the Y2–Y2 pairs at 16.87 Å", "energy_meV_per_magnetic_atom": 4.1}, {"order": "no moments", "energy_meV_per_magnetic_atom": 34}]}, "structure": {"cell": {"a": 3.916, "c": 58.551}, "sites": [["Y", "6c", 0, 0, 0.0812], ["Y", "6c", 0, 0, 0.1906], ["Y", "6c", 0, 0, 0.3609], ["Se", "6c", 0, 0, 0.4447], ["S", "3a", 0, 0, 0], ["S", "6c", 0, 0, 0.2788]], "relaxed_in": "r²SCAN", "starting_structure": "a calculated one from the Alexandria database"}, "ground_state": {"method": "r²SCAN", "program": "dft", "energy_above_hull_meV_per_atom": 11}, "notes_on_the_results": {"notes": ["By their coarse meshes of k-points, the list's energies can be several meV off.", "The polarisation is averaged over about 0.1 eV, and is negative since it favours the minority spin.", "The magnetic order is undecided, since the lowest states are too close to rank with confidence. One of them has opposed spins and no net moment, and the values are for another.", "This is the lowest state found from 15 collinear starts. The list's distances and energies, per magnetic atom, are from rougher runs with fewer k-points, on the structure relaxed from parallel spins. With the full k-points, and relaxed only where that promised a gain, the best other state lies 2.1 meV per magnetic atom higher. The atoms that count as magnetic here are 1/3 of the Y."]}}